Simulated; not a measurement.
{"material": "ZnO with Mg on 50% of the cation sites, with the dopants filling whole columns along c, stress-free", "wanted": "its permittivity, stiffness and piezoelectric constants", "series": ["ZnO with 24 Mg on cation sites, in a cell of 48 formula units, stress-free: the dopants' arrangement changes", "ZnO with n Mg on cation sites, in a cell of 48 formula units, with the dopants filling whole columns along c, stress-free: the number n changes"], "method": "Plane-wave PAW DFT in our DFT code, at 0 K, in a neutral periodic cell of 48 formula units, Zn24Mg24O48, with a smooth cutoff centred at 570 eV (510 in HSE06). Structures were searched with the learned potential PET-MAD, and relaxed on the forces of r²SCAN+rVV10. The cell's a and c are relaxed, and it keeps its hexagonal shape. Values in r²SCAN, PBEsol, LDA and HSE06 are each relaxed again in that functional, on its own lattice. Gaps are between the last filled and the first empty level on four k-points that include Γ, after a search for lower electronic states. Optical permittivities and Born charges are by perturbation theory, on k-points that our DFT code refines. The ions' harmonic response, the stiffness and the Berry phases are by finite differences on a shifted 2×2×2 k-mesh, and in HSE06 on those four points.", "definitions": "Permittivities are relative and at fixed strain, stiffnesses are at fixed field, and piezoelectric constants are the proper ones. All are those of one domain, with no part from moving walls, hopping defects or a change of phase. Axis 3 is c, from a cation to the anion that it bonds along c, and the tensors are averaged about it. d33f = e33/C33 and e31f = e31 − e33·C13/C33 are a clamped film's, kt² = e33²/(e33² + ε₀·ε33·C33), and the sound speed is the longitudinal one at open circuit. The effective polar frequency is that at which one vibration with all the Born charges' strength would give the ions' part of the permittivity. The shifts are means along axis 3, for a field or a strain along it, and linearity is tested only there. Coordinations are Hoppe's effective ones.", "known_errors": ["Mean errors of r²SCAN+rVV10 against measurements at room temperature, with marks that were set beforehand: undoped wurtzites' stiffness, 5% on 15 values (mark 10%); undoped wurtzites' piezoelectric constants, 17% on 6 values (mark 20%); undoped wurtzites' static permittivity, 8% on 5 values (mark 15%); d33 in wurtzite alloys other than AlScN, 57% on 4 values (mark 30%), which misses; their gain in d33, 37% on 6 changes with doping (mark 50%); wurtzites' optical permittivity, 12% on 11 values (mark 10%) and 37% on 5 changes with doping (mark 50%), which misses.", "For ZnO and its alloys alone, the sizes were off by these amounts: static permittivity +12 to +18% (2 values); constants e +9 to +43% (3 values); constants d +71 to +122% (2 values); stiffness −19 to +14% (5 values); optical permittivity +13 to +20% (7 values).", "Most alloys' measured values are films' or resonators', and laboratories differ by up to about half, so that error may not all be the method's. Strained films, GaN's piezoelectric constants and hosts other than AlN, GaN and ZnO weren't checked against measurements.", "Against denser k-meshes, in three alloys, the semilocal permittivities, stiffnesses and e33 moved by 0.2% at most, and the shears' e by under 2%.", "In 8 polar cells VASP, along our DFT code's patterns of shifts, differed on average by 12.6% in the ions' part of ε33, 1.2% in e33 and 0.3% in C33.", "In 12 nitride alloys, the standard deviation between two or three quasi-random arrangements was 0 to 8% in e33, 1 to 12% in d33f and 0 to 5% in ε33."], "phases": {"wurtzite": {"static_permittivity_33": {"r²SCAN+rVV10": 7.67, "r²SCAN": 7.74, "PBEsol": 8.32, "LDA": 7.88, "HSE06": 7.57}, "static_permittivity_11": {"r²SCAN+rVV10": 6.68, "r²SCAN": 6.74, "PBEsol": 7.27, "LDA": 6.92, "HSE06": 6.57}, "optical_permittivity_33": {"r²SCAN+rVV10": 3.47, "r²SCAN": 3.45, "PBEsol": 3.84, "LDA": 3.76, "HSE06": 3.22}, "optical_permittivity_11": {"r²SCAN+rVV10": 3.4, "r²SCAN": 3.38, "PBEsol": 3.75, "LDA": 3.68, "HSE06": 3.16}, "e33_C_per_m2": {"r²SCAN+rVV10": 1.51, "r²SCAN": 1.45, "PBEsol": 1.45, "LDA": 1.52, "HSE06": 1.38}, "e31_C_per_m2": {"r²SCAN+rVV10": -0.65, "r²SCAN": -0.63, "PBEsol": -0.63, "LDA": -0.67, "HSE06": -0.59}, "e15_C_per_m2": {"r²SCAN+rVV10": -0.47, "r²SCAN": -0.45, "PBEsol": -0.46, "LDA": -0.48, "HSE06": -0.42}, "d33_pm_per_V": {"r²SCAN+rVV10": 16.9, "r²SCAN": 15.4, "PBEsol": 16.5, "LDA": 16.8, "HSE06": 13.8}, "d31_pm_per_V": {"r²SCAN+rVV10": -7.5, "r²SCAN": -6.9, "PBEsol": -7.4, "LDA": -7.6, "HSE06": -6.1}, "d15_pm_per_V": {"r²SCAN+rVV10": -10.1, "r²SCAN": -9.5, "PBEsol": -10.5, "LDA": -10.8, "HSE06": -8.5}, "d33f_pm_per_V": {"r²SCAN+rVV10": 8.2, "r²SCAN": 7.82, "PBEsol": 8.18, "LDA": 8.0, "HSE06": 7.4}, "e31f_C_per_m2": {"r²SCAN+rVV10": -1.52, "r²SCAN": -1.43, "PBEsol": -1.44, "LDA": -1.55, "HSE06": -1.31}, "thickness_coupling_kt2_percent": {"r²SCAN+rVV10": 15.4, "r²SCAN": 14.2, "PBEsol": 13.8, "LDA": 14.9, "HSE06": 13.2}, "C33_GPa": {"r²SCAN+rVV10": 184, "r²SCAN": 185, "PBEsol": 177, "LDA": 190, "HSE06": 187}, "C11_GPa": {"r²SCAN+rVV10": 207, "r²SCAN": 206, "PBEsol": 195, "LDA": 210, "HSE06": 208}, "C12_GPa": {"r²SCAN+rVV10": 119, "r²SCAN": 115, "PBEsol": 111, "LDA": 123, "HSE06": 111}, "C13_GPa": {"r²SCAN+rVV10": 106, "r²SCAN": 102, "PBEsol": 99, "LDA": 111, "HSE06": 98}, "C44_GPa": {"r²SCAN+rVV10": 46, "r²SCAN": 47, "PBEsol": 43, "LDA": 45, "HSE06": 50}, "sound_speed_along_c_km_per_s": {"r²SCAN+rVV10": 7.1, "r²SCAN": 7.1, "PBEsol": 6.93, "LDA": 7.1, "HSE06": 7.12}, "gap_eV": {"r²SCAN+rVV10": 2.49, "r²SCAN": 2.53, "PBEsol": 1.91, "LDA": 2.03, "HSE06": 3.71}, "lattice_constants_A": {"r²SCAN+rVV10": [3.247, 5.133], "r²SCAN": [3.254, 5.151], "PBEsol": [3.255, 5.156], "LDA": [3.216, 5.093], "HSE06": [3.26, 5.159]}, "what_explains_them_in_r²SCAN+rVV10": {"c_over_a": 1.581, "mean_u": 0.3853, "least_and_most_buckling_of_a_column_A": [0.58, 0.6], "volume_per_cation_site_A3": 23.44, "density_g_per_cm3": 4.311, "by_element": {"Zn": {"coordination": 4.0, "bond_A": 1.973, "bader_charge_e": 1.27, "born_charge_11_33_e": [1.98, 2.04], "shift_against_O_pm_per_MV_per_cm": 0.3, "shift_against_O_pm_per_percent_of_strain": 1.43}, "Mg": {"coordination": 4.0, "bond_A": 1.963, "bader_charge_e": 1.73, "born_charge_11_33_e": [1.87, 1.92], "shift_against_O_pm_per_MV_per_cm": 0.24, "shift_against_O_pm_per_percent_of_strain": 1.36}, "O": {"coordination": 4.0, "bond_A": 1.968, "bader_charge_e": -1.5, "born_charge_11_33_e": [-1.92, -1.98]}}, "effective_polar_frequency_11_33_per_cm": [464, 422], "ions'_part_of_the_permittivity_33": {"linear": 4.2, "between fields of ±1 MV/cm": 4.2}, "with_the_ions_clamped": {"e33_C_per_m2": -0.39, "C33_GPa": 283}, "ions'_part_of_e33_C_per_m2": {"linear": 1.9, "between strains of ±0.5%": 1.9}}}}, "changes": {"from": "ZnO with Mg on 50% of the cation sites, stress-free", "the wurtzite phase's static permittivity along c": {"r²SCAN+rVV10": -0.09, "r²SCAN": -0.09, "PBEsol": -0.11, "LDA": -0.09, "HSE06": -0.09, "methods_agree_on_the_sign": "yes"}, "the wurtzite phase's e33, in C/m²": {"r²SCAN+rVV10": -0.03, "r²SCAN": -0.03, "PBEsol": -0.03, "LDA": -0.04, "HSE06": -0.03, "methods_agree_on_the_sign": "yes"}, "the wurtzite phase's d33 with its plane clamped, in pm/V": {"r²SCAN+rVV10": -0.3, "r²SCAN": -0.24, "PBEsol": -0.32, "LDA": -0.3, "HSE06": -0.24, "methods_agree_on_the_sign": "yes"}, "the wurtzite phase's thickness coupling kt², in %": {"r²SCAN+rVV10": -0.6, "r²SCAN": -0.5, "PBEsol": -0.6, "LDA": -0.6, "HSE06": -0.5, "methods_agree_on_the_sign": "yes"}, "the wurtzite phase's C33, in GPa": {"r²SCAN+rVV10": 2, "r²SCAN": 2, "PBEsol": 3, "LDA": 2, "HSE06": 2, "methods_agree_on_the_sign": "yes"}}, "r²SCAN+rVV10_structure_of_the_wurtzite_phase": {"cell_A": [[9.741, 0.0, 0.0], [0.0, 11.248, 0.0], [0.0, 0.0, 10.267]], "fractional_positions": {"Zn": "0.9999 0.9998 0.9979; 0.1677 0.2499 0.0004; 0.0001 0.1672 0.2482; 0.9999 0.9998 0.4979; 0.1677 0.2499 0.5004; 0.0001 0.1672 0.7482; 0.0001 0.4993 0.0002; 0.9996 0.6666 0.2500; 0.1660 0.9161 0.2501; 0.0001 0.4993 0.5002; 0.9996 0.6666 0.7500; 0.1660 0.9161 0.7501; 0.4991 0.7505 0.9998; 0.4996 0.9160 0.2504; 0.4991 0.7505 0.4998; 0.4996 0.9160 0.7504; 0.8332 0.2494 0.9995; 0.6664 0.1666 0.2503; 0.8332 0.2494 0.4995; 0.6664 0.1666 0.7503; 0.6656 0.5005 0.0013; 0.8342 0.9166 0.2504; 0.6656 0.5005 0.5013; 0.8342 0.9166 0.7504", "Mg": "0.1662 0.4172 0.2498; 0.1663 0.4172 0.7498; 0.1655 0.7500 0.9996; 0.1655 0.7500 0.4996; 0.3321 0.9994 0.9998; 0.5015 0.2505 0.0008; 0.3330 0.1657 0.2510; 0.5008 0.4171 0.2504; 0.3321 0.9994 0.4998; 0.5015 0.2505 0.5008; 0.3330 0.1657 0.7510; 0.5007 0.4171 0.7504; 0.3343 0.5009 0.0018; 0.3331 0.6674 0.2506; 0.3343 0.5009 0.5018; 0.3331 0.6675 0.7506; 0.6684 0.9996 0.9990; 0.8327 0.4172 0.2490; 0.6684 0.9996 0.4990; 0.8327 0.4172 0.7490; 0.8342 0.7492 0.9999; 0.6664 0.6674 0.2498; 0.8342 0.7492 0.4999; 0.6664 0.6674 0.7498", "O": "0.0001 0.0003 0.1914; 0.1679 0.2506 0.1935; 0.0006 0.1670 0.4417; 0.1684 0.4173 0.4424; 0.0001 0.0003 0.6914; 0.1679 0.2506 0.6935; 0.0006 0.1670 0.9417; 0.1684 0.4173 0.9424; 0.9996 0.4992 0.1932; 0.1669 0.7494 0.1916; 0.0000 0.6665 0.4430; 0.1669 0.9159 0.4428; 0.9996 0.4992 0.6932; 0.1669 0.7494 0.6916; 0.0000 0.6665 0.9430; 0.1669 0.9159 0.9428; 0.3329 0.0002 0.1919; 0.4986 0.2505 0.1931; 0.3354 0.1659 0.4431; 0.4990 0.4164 0.4429; 0.3329 0.0002 0.6919; 0.4986 0.2505 0.6931; 0.3354 0.1659 0.9431; 0.4990 0.4164 0.9429; 0.3336 0.5005 0.1940; 0.4997 0.7493 0.1932; 0.3317 0.6667 0.4428; 0.5002 0.9180 0.4435; 0.3336 0.5005 0.6940; 0.4997 0.7493 0.6932; 0.3317 0.6667 0.9428; 0.5002 0.9180 0.9435; 0.6668 0.9997 0.1914; 0.8330 0.2508 0.1924; 0.6662 0.1658 0.4432; 0.8327 0.4167 0.4414; 0.6668 0.9996 0.6914; 0.8330 0.2508 0.6924; 0.6662 0.1658 0.9433; 0.8327 0.4167 0.9414; 0.6665 0.5008 0.1942; 0.8326 0.7497 0.1917; 0.6672 0.6675 0.4420; 0.8333 0.9153 0.4429; 0.6665 0.5008 0.6942; 0.8326 0.7497 0.6917; 0.6672 0.6675 0.9420; 0.8334 0.9153 0.9429"}}, "run_times": ["one phase's search with PET-MAD, and its r²SCAN+rVV10 relaxations in our DFT code, 2 runs (96 atoms): 119 to 145 s each on 8 vCPUs (Intel Xeon).", "r²SCAN+rVV10 relaxations and responses to fields and strains, for 1 phase, in our DFT code (96 atoms): 2,733 s on 16 vCPUs (AMD EPYC).", "the phases relaxed again in r²SCAN, in our DFT code, with steps from PET-MAD (96 atoms): 83 s on 8 vCPUs (AMD EPYC).", "r²SCAN relaxations and responses to fields and strains, for 1 phase, in our DFT code (96 atoms): 3,807 s on 16 vCPUs (Intel Xeon).", "the phases relaxed again in PBEsol, in our DFT code, with steps from PET-MAD (96 atoms): 75 s on 8 vCPUs (Intel Xeon).", "PBEsol relaxations and responses to fields and strains, for 1 phase, in our DFT code (96 atoms): 1,966 s on 16 vCPUs (Intel Xeon 6975P-C).", "the phases relaxed again in LDA, in our DFT code, with steps from PET-MAD (96 atoms): 49 s on 8 vCPUs (Intel Xeon).", "LDA relaxations and responses to fields and strains, for 1 phase, in our DFT code (96 atoms): 2,119 s on 16 vCPUs (Intel Xeon 6975P-C).", "HSE06 relaxations and responses to fields and strains, for 1 phase, in our DFT code (96 atoms): 22,628 s on 16 vCPUs (Intel Xeon)."]}